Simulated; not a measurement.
{"formula": "Ba2TiIrO6", "space_group": "Fm-3m", "property": "orbital make-up of the electronic states", "method": {"name": "r²SCAN, with Löwdin's projections of the states", "program": "our DFT code", "known_error": "In our tests on 61 crystals, our DFT code and VASP agreed within 0.05 eV on a centre and 1 point on a share nine times in ten, but another choice of orbitals often changes a share by 10 to 60% of itself, and typically moves a centre by 0.1 eV, or by 0.3 for an early metal's d and 0.7 for a metal's p."}, "notes": ["Our DFT code projects the states on free atoms' orbitals, made orthogonal by Löwdin's method, and our own script averages over energy, so counts and shares are approximate.", "A shell's centre is the mean energy of the middle 80% of its filled states, over all its element's atoms, and its marks are the means around their 10% and 90% points. Its count includes its share of the bonds, so a formally empty shell has one too.", "What a shell has below the lowest energy that is counted, as in the 2s bands of N, O and F, is left out, so its count can be short.", "Energies are from the Fermi level, and states are counted down to −12 eV, or −17 for Ba 5p. A shell may have gaps between its marks, so its centre is a mean and needn't be a level. Weight in a distant band can pull a mark far out, and the centre too.", "Densities of states are of both spins, and are converged to about 5%, except beside narrow peaks and in dips. Those at the Fermi level are averaged over about 0.1 eV, so beside a steep edge they take in its tail.", "The rest of the states lies in shells that aren't named, such as most elements' outer s, or in no orbital, as between the atoms. Most metals' empty p shells aren't projected on, so their neighbours' counts and shares take in part of that weight.", "The empty d shell of Ba is projected on for the shares, and not for the counts.", "The d shell of Ba is wide enough to take in part of the neighbours' states, so its weight at the Fermi level can be too high.", "These states are calculated without spin–orbit coupling, which would split Ba 5p and Ir 5d.", "The remaining notes are on the crystal's structure and ground state.", "Without a U, r²SCAN can turn an insulating oxide or halide with moments into a metal.", "The magnetic orders were compared without spin–orbit coupling, which is strong on Ir, and can change which is lowest.", "r²SCAN can give a metal moments that are too large, or that the real one lacks, and can choose the wrong order."], "caution": "The crystal's structure or ground state is in some doubt; see the notes after the results.", "structure": {"cell": {"a": 8.003}, "sites": [["Ba", "8c", 0.25, 0.25, 0.25], ["Ti", "4a", 0, 0, 0], ["Ir", "4b", 0.5, 0.5, 0.5], ["O", "24e", 0.2475, 0, 0]], "relaxed_in": "r²SCAN", "starting_structure": "a calculated one from the Alexandria database"}, "values": {"filled_shells": {"Ba 5p": {"electrons_per_atom": 5.9, "centre_eV": -11.52, "lower_mark_eV": -11.9, "upper_mark_eV": -9.5}, "Ti 3d": {"electrons_per_atom": 2.1, "centre_eV": -4.31, "lower_mark_eV": -6.7, "upper_mark_eV": -1.3}, "Ir 5d": {"electrons_per_atom": 6.7, "centre_eV": -3.75, "lower_mark_eV": -6.7, "upper_mark_eV": -0.3}, "O 2p": {"electrons_per_atom": 5.1, "centre_eV": -3.77, "lower_mark_eV": -6.4, "upper_mark_eV": -1.7}}, "states_at_the_fermi_level_per_eV_per_atom": 0.32, "mean_states_per_eV_per_atom_in_ranges_from_the_fermi_level": {"−1.5 to 0 eV": 0.33, "−0.3 to 0 eV": 0.45, "0 to 0.3 eV": 0.26, "0 to 1.5 eV": 0.067}, "shares_at_the_fermi_level_percent": {"Ir 5d": 53, "O 2p": 41, "Ba 5d": 3, "Ti 3d": 2, "the rest": 2}, "states_at_the_fermi_level_per_eV_per_atom_of_its_element": {"Ba 5d": 0.043, "Ti 3d": 0.057, "Ir 5d": 1.66, "O 2p": 0.22}}, "ground_state": {"method": "r²SCAN", "program": "our DFT code", "energy_above_hull_meV_per_atom": 10, "magnetic_order": "ferromagnetic"}, "notes_on_the_results": {"notes": ["Within 1.5 eV of the Fermi level the density of states, per eV and atom and averaged over about 0.1 eV, is highest (0.50) at −0.30 eV. It stays above half of that from −0.97 to +0.23 eV. Unaveraged, it is under 0.002, as in a gap or a very light band, from about +0.43 to +1.58 eV.", "The remaining notes are on the crystal's structure and ground state.", "The Ir ions lie on a symmetry axis and, by a rough count from the net moment, may have their d level partly filled. Uniform strains that split it led to no clearly lower state, but no run started from a Jahn–Teller distortion that alternates from ion to ion. So r²SCAN could have missed a gap that needs such a distortion, or an order of the orbitals or charges.", "Spin–orbit coupling takes the ground state's largest spin moment from 0.44 to 0.13 μB."]}, "run_times": {"this_property": ["Our DFT code, r²SCAN single point with density of states, 2 runs (10 atoms, 8×8×8 k-mesh, 14×14×14 k-mesh for the density of states, spin-polarised): 16 s each on 16 vCPUs (AMD EPYC).", "Of these, the runs added for the analysis of the shells (methods run: r²SCAN) used 4.3 vCPU-minutes.", "Of these, the runs added for the analysis of the Fermi level (methods run: r²SCAN) used 4.3 vCPU-minutes.", "A calculation may also rest on runs that weren't added for it."]}}